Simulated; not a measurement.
{"formula": "Na2Rh2US6", "space_group": "C2/m", "property": "effective masses", "method": {"name": "r²SCAN without spin–orbit coupling or phonons, as the bare bands' conductivity masses, averaged over each edge's carriers at 300 K", "program": "The DFT code and BoltzTraP2 26.3.1", "known_error": "We have no test on magnets or on bands as narrow as its holes', whose masses depend strongly on the functional, and whose real carriers often hop as small polarons."}, "notes": ["A carrier's mass is the harmonic mean over directions.", "The distance to the next band is the least at one k-point, among the states within 0.1 eV of the edge.", "The masses are averaged over magnetic domains.", "The moments are held in their order, which a real crystal may have lost at 300 K. Another order, even of nearly the same energy, can halve or double a heavy mass.", "Values are capped at 50 mₑ. A heavier mass is only rough, and the interpolation's noise can make it far too light.", "In reality an actinide's 5f bands are much changed by spin–orbit coupling and by correlation, which are left out, so the figures for any edge that is made of them are only a rough guide.", "The remaining notes are on the crystal's structure and ground state.", "A partly filled 5f shell has several states in r²SCAN, and a calculation can end in one that is up to 0.1 eV per atom above the lowest, with another gap and another ranking of the magnetic orders.", "The ground state's moments on uranium are the spins alone, without the orbital moments that spin–orbit coupling brings. The real moments on uranium, and their order, may be quite different, or they may vanish.", "r²SCAN puts the filled 5f levels of uranium too high and the empty ones too low, so the real gap may be much wider than r²SCAN's.", "The ground state's two gaps alone don't show whether spin–orbit coupling has inverted the bands.", "r²SCAN can choose the wrong magnetic order, or give one to a crystal that really has none."], "caution": "Some of these results are doubtful; see the notes after them.", "structure": {"cell": {"a": 6.072, "b": 10.864, "c": 7.13, "beta": 106.22}, "sites": [["Na", "4g", 0, 0.1594, 0], ["Rh", "4h", 0, 0.3342, 0.5], ["U", "2c", 0, 0, 0.5], ["S", "4i", 0.3008, 0, 0.2905], ["S", "8j", 0.2464, 0.1852, 0.705]], "relaxed_in": "r²SCAN", "starting_structure": "a calculated one from the Alexandria database"}, "values": {"electron_mass_mₑ": 1.4, "electron_masses_by_direction_mₑ": {"at 6° from a": 1.1, "along b": 1.1, "at 6° from the normal to the ab plane": 3.2}, "electron_density_of_states_mass_mₑ": 2.2, "effective_density_of_conduction_states_at_300_K_per_cm3": 8.2e+19, "distance_to_the_next_conduction_band_of_its_spin_eV": 0.31, "hole_mass_mₑ": 17, "hole_masses_by_direction_mₑ": {"along b": 9.2, "at 4° from a": 20, "at 4° from the normal to the ab plane": "over 50"}, "hole_density_of_states_mass_mₑ": 14, "effective_density_of_valence_states_at_300_K_per_cm3": 1.3e+21, "distance_to_the_next_valence_band_of_its_spin_eV": 0.0}, "ground_state": {"method": "r²SCAN", "program": "dft", "energy_above_hull_meV_per_atom": 28, "magnetic_order": "antiferromagnetic"}, "notes_on_the_results": {"notes": ["Holes: 9.15 mₑ along b, 20.1 at 4° from a and 51 at 4° from the normal to the ab plane, with a harmonic mean of 16.8. Their density-of-states mass, with all bands and valleys, is 13.7 mₑ. At the edge's own wavevector, the next band of its spin lies 0.03 eV lower. Among the states within 0.1 eV of the edge, that vertical distance falls to zero.", "The gap of these bands, 0.31 eV, is well under HSE06's, 1.75, so their edges may be other states than the real ones, or have other shapes.", "The magnetic cell is twice as large as the crystal's primitive cell. That folds the bands, so the next band can be the same one, brought from another wavevector."]}, "run_times": {"this_property": ["r²SCAN single point with band energies, 6 runs (22 atoms, 256 k-points, spin-polarised): from 77 s (bands at 1 k-point) to 3.1 min (bands at 262 k-points) on 16 vCPUs, summing to 12 min.", "BoltzTraP2, band interpolation and Boltzmann transport (22 atoms, 8 bands, 574 irreducible k-points): 6 s on 4 vCPUs (Intel Xeon).", "Together these used 3.3 vCPU-hours."]}}